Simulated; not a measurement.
{"formula": "C14H23NO2", "space_group": "P-1", "property": "refractive index and optical absorption", "method": {"name": "r²SCAN+rVV10 by independent particles, moved to HSE06's gap, without excitons, local fields, phonons or spin–orbit coupling", "program": "dft", "known_error": "In our tests on three crystals of molecules or rare-gas atoms the refractive index was 6 to 9% too high, partly because their relaxed cells are denser than the measured ones."}, "notes": ["The onsets rest on HSE06's gap, which is too narrow in such crystals, and leave out excitons, which lower a real edge and so take back much of that error, or reverse it. In our two tests, that gap lay 0.3 and 0.4 eV above the measured edge of absorption.", "Coordinates of k are in the reciprocal axes of the conventional cell.", "The remaining notes are on the crystal's structure and ground state.", "In a crystal of molecules, the gap in r²SCAN+rVV10 was typically 35 to 45% narrower than by G₀W₀ in our tests."], "values": {"refractive_index_at_long_wavelengths": 1.65, "electronic_permittivity": 2.73, "refractive_index_at_589_nm": 1.67, "refractive_index_at_589_nm_by_polarisation": {"at 53° from c": 1.63, "at 39° from c": 1.66, "at 33° from b": 1.71}, "birefringence_at_long_wavelengths": 0.073, "birefringence_at_589_nm": 0.079, "abbe_number": 63, "onset_of_direct_absorption_at_1_per_μm_eV": 6.21, "onset_above_band_gap_eV": 0.21, "onset_of_direct_absorption_at_10_per_μm_eV": 6.33, "direct_absorption_at_589_nm_per_μm": 0, "efficiency_of_an_ideal_solar_cell_0.5_μm_thick_by_direct_absorption_percent": 0.0}, "structure": {"cell": {"a": 5.186, "b": 8.578, "c": 13.651, "alpha": 76.96, "beta": 79.02, "gamma": 80.68}, "sites": [["C", "2i", 0.0065, 0.4578, 0.1496], ["C", "2i", 0.0519, 0.3359, 0.3345], ["C", "2i", 0.0736, 0.305, 0.2271], ["C", "2i", 0.089, 0.1777, 0.4126], ["C", "2i", 0.1259, 0.2369, 0.5058], ["C", "2i", 0.2173, 0.6613, 0.2099], ["C", "2i", 0.156, 0.1027, 0.0581], ["C", "2i", 0.2123, 0.5743, 0.1246], ["C", "2i", 0.326, 0.5703, 0.3046], ["C", "2i", 0.3095, 0.366, 0.4597], ["C", "2i", 0.3318, 0.0658, 0.3761], ["C", "2i", 0.3342, 0.2023, 0.1938], ["C", "2i", 0.3451, 0.0401, 0.2685], ["C", "2i", 0.3692, 0.1835, 0.083], ["H", "2i", -0.0152, 0.2848, 0.7647], ["H", "2i", -0.0434, 0.1607, 0.0809], ["H", "2i", 0.0206, 0.5756, 0.9202], ["H", "2i", 0.0644, 0.7102, 0.4579], ["H", "2i", 0.0855, 0.7701, 0.7643], ["H", "2i", 0.088, 0.883, 0.574], ["H", "2i", 0.1462, 0.6001, 0.6458], ["H", "2i", 0.1703, 0.6675, 0.0585], ["H", "2i", 0.1844, 0.48, 0.8206], ["H", "2i", 0.1727, 0.9819, 0.2657], ["H", "2i", 0.1612, 0.9766, 0.097], ["H", "2i", 0.2103, 0.1427, 0.5633], ["H", "2i", 0.1833, 0.106, 0.9764], ["H", "2i", 0.3362, 0.7606, 0.18], ["H", "2i", 0.2798, 0.4635, 0.5012], ["H", "2i", 0.3376, 0.949, 0.4289], ["H", "2i", 0.4097, 0.5125, 0.1023], ["H", "2i", 0.3785, 0.3024, 0.0331], ["H", "2i", 0.4386, 0.8862, 0.9347], ["H", "2i", 0.4401, 0.1694, 0.7234], ["H", "2i", 0.5012, 0.261, 0.2012], ["H", "2i", 0.5131, 0.1155, 0.3771], ["H", "2i", 0.518, 0.3162, 0.4568], ["O", "2i", 0.417, 0.0589, 0.7603], ["O", "2i", 0.4824, 0.6325, 0.3391], ["N", "2i", 0.2469, 0.4283, 0.3557]], "relaxed_in": "r²SCAN+rVV10", "starting_structure": "a measured one from the Crystallography Open Database"}, "ground_state": {"method": "r²SCAN+rVV10", "program": "dft", "energy_above_hull_meV_per_atom": 92, "magnetic_order": "none"}, "notes_on_the_results": {"notes": ["Every transition is moved up by 1.08 eV, which makes the least direct gap 6.17 eV, as in HSE06. The band gap in HSE06 is 6.00 eV, and without phonons nothing is absorbed between the two.", "The transition across r²SCAN+rVV10's least direct gap, at the zone-boundary point k = (0, 0.5, 0), is forbidden or nearly so: its Kane energy 2|p|²/m is under 0.01 eV. The first transition at that point whose mean Kane energy is 1 eV or more lies 0.21 eV higher.", "Some polarisation reaches 1 per μm at 6.20 eV, and each has done so by 6.68 eV. But they don't all reach it at once until 7.29 eV.", "Up to 13 eV, the mean ε₂, smoothed by 0.1 eV, has a peak of 1.6 at 6.4 eV.", "The remaining notes are on the crystal's structure and ground state.", "Its volume ends 5% smaller than in the measured structure from which it began. The calculation leaves out thermal and zero-point expansion."]}, "run_times": {"this_property": ["HSE06 single point with band energies (80 atoms, 12 k-points, bands at 5 k-points): 16 s on 32 vCPUs (AMD EPYC).", "r²SCAN+rVV10 single point with independent-particle optics (80 atoms, 30 k-points, 258 bands, k·p interpolation between the k-points): 87 s on 16 vCPUs (Intel Xeon).", "r²SCAN+rVV10 single point with independent-particle optics (80 atoms, 30 k-points, 1 k-point for the optics, 116 empty bands): 49 s on 16 vCPUs (Intel Xeon).", "Together these used 45 vCPU-minutes."]}}